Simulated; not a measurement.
{"molecule": "PdCl2(PMe3)", "what": "How dichloro(trimethylphosphine)palladium ionises, takes up an electron and breaks into ions, in the gas", "formula": "C3H9Cl2PPd", "ligands": {"PMe3": "trimethylphosphine"}, "about": "Each species is calculated as one molecule in vacuum, in its lowest form found. Molecules are chosen to fill series, and some have never been made.", "series": ["The ions of MCl2(PMe3), in the gas", "The ions of PdCl2L (L neutral), in the gas", "Ions by the loss of Cl from MCl2(PMe3), in the gas", "Ions by the loss of Cl from PdCl2L (L neutral), in the gas", "Ions by the loss of PMe3 from MCl2(PMe3), in the gas", "Ions by the loss of L from PdCl2L (L neutral), in the gas"], "method": {"program": "PySCF 2.15.1, with density fitting. Our own code converges most of its orbitals, by direct minimisation, moves the atoms, and does some of its sums in a faster order.", "structures": "Relaxed in ωB97X-D3(BJ) and def2-TZVP (def2-SVP on C and H past 12 atoms), with core potentials beyond Kr, and with diffuse s and p functions for an anion. Differences of its forces gave the harmonic vibrations. Hirshfeld's charges and spins rest on spherical, spin-restricted Hartree–Fock atoms in their ground configurations, with fractional fillings.", "search": "A neutral's shapes, conformers and spins were searched with the learned potential OrbMol-v2, and then with DFT. Each ion was relaxed in its likely spins, first in def2-SVP, from the neutral's structure, from forms that the potential proposed and, with up to 8 atoms, from stretched and bent ones. It's the lowest form that any start reached, even if its bonds changed. Other isomers weren't searched for, and may lie lower.", "energies": "Differences of single points on those structures, with all electrons and scalar relativity (X2C), in x2c-TZVPPall with diffuse s, p and d functions (on H, x2c-TZVPall with a diffuse s). Each electronic state is the lowest found in ωB97X-D3(BJ), and the other methods start from it. Open shells are unrestricted, and so is a singlet where that was found to lower it. The main method is ωB97M-V, whose VV10 term is added after convergence, and B2GP-PLYP is a double hybrid. Each species has the spin that is lowest in ωB97M-V, unless all three other functionals put another lower. PBE0, and r²SCAN more so, tend to spread a hole or an extra electron too widely, which makes such ions too stable. An anion counts only if it holds its electron, in ωB97M-V and at its own structure, since the energy of one that doesn't depends on the basis.", "shared_terms": "Every method's value includes the same spin–orbit shift, from two-component X2C with Boettger's screening, in a split-valence basis, with 30% exact and 70% non-collinear Slater exchange, whose spin part is scaled where a transition metal's spin would otherwise change. In tests that scaling itself lowered a state by up to 0.14 eV (2% of an ionisation energy), and which states had it isn't recorded. The shift can also miss much of a degenerate level's lowering, which matters most in small radicals of heavy metals. Adiabatic values and thresholds are for 0 K, with the same unscaled zero-point energies. Vertical ones have none. An affinity is positive where the anion lies below the neutral.", "neutrals_whose_search_was_refined_in_PBE0-D3(BJ)_in_dft": ["PdCl2(PMe3)", "PdCl2", "PMe3"]}, "checks_against_measurements": ["On 24 measured vertical ionisation energies of transition metals' compounds (d⁰ and d¹⁰ halides and oxides, metallocenes and two carbonyls), ωB97M-V is off by a mean of 0.22 eV (2.3%), which passes the limit of 5% that was set beforehand, as do its trends. It had no case like this one, so this counts as unchecked.", "On 23 measured adiabatic ionisation energies of transition metals' compounds (small oxides, carbonyls, Cp compounds and three monofluorides), ωB97M-V is off by a mean of 0.22 eV (2.9%), which passes the limit of 5% that was set beforehand, as do its trends. It had no case like this one, so this counts as unchecked.", "On 36 measured adiabatic electron affinities of transition metals' compounds (mostly oxides and carbonyls, with only two halides), ωB97M-V is off by a mean of 0.20 eV (9.8%), which passes the limit of 12% that was set beforehand, as do its trends. It had no case like this one, so this counts as unchecked.", "On 14 measured vertical detachment energies (two thirds of them of metal halides' closed-shell anions), ωB97M-V is off by a mean of 0.13 eV (2.7%), but that is too few to judge. It gave no value for 1 more. Its mean signed error is -2.0%, and its largest is 0.22 eV. Its differences between related molecules are 17% off, and 5 of the 5 that are clearly not zero have the right sign. The other methods' mean errors are PBE0-D3(BJ) 11.1% on 14, r²SCAN-D4 15.0% on 14, B2GP-PLYP-D3(BJ) 5.4% on 14, CCSD(T) 1.2% on 14.", "On 16 measured thresholds of dissociative ionisation (of halomethanes, three hydrides and three carbonyls), ωB97M-V is off by a mean of 0.25 eV (2.1%), which passes the limit of 3% that was set beforehand, as do its trends. It had no case like this one, so this counts as unchecked.", "Vertical affinities and the other thresholds have no check of their own."], "check_of_the_search": "120 of these molecules, of up to 25 atoms, were drawn at random and calculated again from other starts, with twice the search. Of 63 main-group ones, 59 kept their ionisation energies and adiabatic affinity within 0.05 eV (about 0.5% of an ionisation energy), and in 1 a value changed by over 0.2 eV or only one search found the ion. Of 57 with a transition metal, 54 kept their ionisation energies and adiabatic affinity within 0.05 eV (about 0.5% of an ionisation energy), and in none a value changed by over 0.2 eV or only one search found the ion.", "check_in_a_second_code": "Psi4 1.11 repeated ωB97M-V's single points for 56 small molecules drawn at random, from its own first guess and with no search for the electronic state. Of 99 adiabatic ionisation energies and affinities, 88 agree within 0.02 eV (about 0.2% of an ionisation energy, or 1% of an affinity), and 9 differ by over 0.1 eV. In 8 of those Psi4's total energies are the higher, as they would be if it stopped in a higher state. The median difference is 0.3 meV. ", "doubts": ["Some of these results are doubtful; see the notes after them."], "ionisation": {"vertical_ionisation_energy": {"eV": {"ωB97M-V": 8.87, "PBE0-D3(BJ)": 8.56, "r²SCAN-D4": 8.3, "B2GP-PLYP-D3(BJ)": 8.79}, "agreement": "They agree on its sign, and span 0.57 eV (6% of ωB97M-V's).", "of_which_eV": {"spin–orbit": -0.03}}, "adiabatic_ionisation_energy": {"eV": {"ωB97M-V": 8.67, "PBE0-D3(BJ)": 8.38, "r²SCAN-D4": 8.18, "B2GP-PLYP-D3(BJ)": 8.58}, "agreement": "They agree on its sign, and span 0.49 eV (6% of ωB97M-V's).", "of_which_eV": {"zero-point": 0.0, "spin–orbit": -0.03}}, "the_ion's_relaxation_from_the_neutral's_structure_in_ωB97M-V_eV": -0.2, "the_orbital_that_is_emptied_in_ωB97M-V": {"percent_on": {"Cl 3p": 52, "Pd 4d": 48}, "rms_radius_Å": 1.9, "without_that_electron_it_is_a": "doublet"}}, "attachment": {"vertical_electron_affinity": {"eV": {"ωB97M-V": 1.41, "PBE0-D3(BJ)": 1.35, "r²SCAN-D4": 1.28, "B2GP-PLYP-D3(BJ)": 1.29}, "agreement": "They agree on its sign, and span 0.13 eV (9% of ωB97M-V's).", "of_which_eV": {"spin–orbit": 0.0}}, "adiabatic_electron_affinity": {"eV": {"ωB97M-V": 2.05, "PBE0-D3(BJ)": 1.91, "r²SCAN-D4": 1.85, "B2GP-PLYP-D3(BJ)": 1.8}, "agreement": "They agree on its sign, and span 0.25 eV (12% of ωB97M-V's).", "of_which_eV": {"zero-point": 0.07, "spin–orbit": 0.0}}, "anion's_vertical_detachment_energy": {"eV": {"ωB97M-V": 2.58, "PBE0-D3(BJ)": 2.44, "r²SCAN-D4": 2.31, "B2GP-PLYP-D3(BJ)": 2.41}, "agreement": "They agree on its sign, and span 0.27 eV (10% of ωB97M-V's).", "of_which_eV": {"spin–orbit": -0.01}}, "the_ion's_relaxation_from_the_neutral's_structure_in_ωB97M-V_eV": -0.57, "the_extra_electron's_orbital_in_the_relaxed_anion_in_ωB97M-V": {"percent_on": {"Pd 4d": 44, "Cl 3p": 24, "P 3p": 15, "P 3s": 8, "beyond the free atoms' filled and partly filled shells": 5}, "rms_radius_Å": 2.1, "without_that_electron_it_is_a": "singlet"}}, "breaking": {"a_threshold_is": "The least energy that an electron has to bring, for two parts at rest in their lowest forms. An ion can appear later than that, since no barrier or rate of breaking is calculated, and attachment happens only at the molecule's resonances, which aren't calculated either. A negative threshold means that the step gives out energy. To break a bond into neutrals or an ion pair, an electron usually has to excite the molecule first, which can take several eV more than the energy given. Only the breaks that are listed were calculated, and another, such as one within a ligand or the loss of H2 or HX, may need less.", "breaks": [{"parts": [{"species": "PdCl(PMe3)", "name": "chloro(trimethylphosphine)palladium", "spins": {"PdCl(PMe3)": "doublet", "PdCl(PMe3)⁺": "singlet", "PdCl(PMe3)⁻": "singlet"}, "in_ωB97M-V_eV": {"adiabatic ionisation energy": 7.24, "adiabatic electron affinity": 2.15}}, {"species": "Cl", "name": "chlorine atom", "spins": {"Cl": "doublet", "Cl⁺": "triplet", "Cl⁻": "singlet"}, "in_ωB97M-V_eV": {"adiabatic ionisation energy": 12.99, "adiabatic electron affinity": 3.59}}], "thresholds": [{"bond dissociation energy at 0 K": "PdCl2(PMe3) → PdCl(PMe3) + Cl", "eV": {"ωB97M-V": 3.19, "PBE0-D3(BJ)": 3.29, "r²SCAN-D4": 3.54, "B2GP-PLYP-D3(BJ)": 3.41}, "agreement": "They agree on its sign, and span 0.35 eV (11% of ωB97M-V's).", "of_which_eV": {"zero-point": -0.06, "spin–orbit": -0.06}}, {"dissociative ionisation": "e⁻ + PdCl2(PMe3) → PdCl(PMe3)⁺ + Cl + 2 e⁻", "eV": {"ωB97M-V": 10.43, "PBE0-D3(BJ)": 10.44, "r²SCAN-D4": 10.59, "B2GP-PLYP-D3(BJ)": 10.44}, "agreement": "They agree on its sign, and span 0.16 eV (2% of ωB97M-V's).", "of_which_eV": {"zero-point": -0.05, "spin–orbit": -0.03}, "dissociation_energy_of_PdCl2(PMe3)⁺_into_these_in_ωB97M-V_eV": 1.77}, {"dissociative ionisation": "e⁻ + PdCl2(PMe3) → PdCl(PMe3) + Cl⁺ + 2 e⁻", "eV": {"ωB97M-V": 16.18, "PBE0-D3(BJ)": 16.27, "r²SCAN-D4": 16.57, "B2GP-PLYP-D3(BJ)": 16.3}, "agreement": "They agree on its sign, and span 0.39 eV (2% of ωB97M-V's).", "of_which_eV": {"zero-point": -0.06, "spin–orbit": -0.03}, "dissociation_energy_of_PdCl2(PMe3)⁺_into_these_in_ωB97M-V_eV": 7.51}, {"dissociative attachment": "e⁻ + PdCl2(PMe3) → PdCl(PMe3)⁻ + Cl", "eV": {"ωB97M-V": 1.04, "PBE0-D3(BJ)": 1.15, "r²SCAN-D4": 1.21, "B2GP-PLYP-D3(BJ)": 0.87}, "agreement": "They agree on its sign, and span 0.34 eV (33% of ωB97M-V's).", "of_which_eV": {"zero-point": -0.09, "spin–orbit": -0.03}, "dissociation_energy_of_PdCl2(PMe3)⁻_into_these_in_ωB97M-V_eV": 3.09}, {"dissociative attachment": "e⁻ + PdCl2(PMe3) → PdCl(PMe3) + Cl⁻", "eV": {"ωB97M-V": -0.39, "PBE0-D3(BJ)": -0.23, "r²SCAN-D4": -0.03, "B2GP-PLYP-D3(BJ)": -0.1}, "agreement": "They leave its sign open, as one is within 0.05 eV of zero, and span 0.36 eV (92% of ωB97M-V's).", "of_which_eV": {"zero-point": -0.06, "spin–orbit": -0.02}, "dissociation_energy_of_PdCl2(PMe3)⁻_into_these_in_ωB97M-V_eV": 1.66}, {"ion pair": "e⁻ + PdCl2(PMe3) → PdCl(PMe3)⁺ + Cl⁻ + e⁻", "eV": {"ωB97M-V": 6.85, "PBE0-D3(BJ)": 6.92, "r²SCAN-D4": 7.01, "B2GP-PLYP-D3(BJ)": 6.93}, "agreement": "They agree on its sign, and span 0.16 eV (2% of ωB97M-V's).", "of_which_eV": {"zero-point": -0.05, "spin–orbit": 0.0}}]}, {"parts": [{"species": "PdCl2", "name": "palladium dichloride", "spins": {"PdCl2": "triplet", "PdCl2⁺": "quartet", "PdCl2⁻": "doublet"}, "in_ωB97M-V_eV": {"adiabatic ionisation energy": 10.61, "adiabatic electron affinity": 4.23}}, {"species": "PMe3", "name": "trimethylphosphine", "spins": {"PMe3": "singlet", "PMe3⁺": "doublet"}, "in_ωB97M-V_eV": {"adiabatic ionisation energy": 7.79}, "notes": ["No form of PMe3⁻ was found that holds its electron and lies less than 1 eV above PMe3, in ωB97X-D3(BJ) and without zero-point energy."]}], "thresholds": [{"bond dissociation energy at 0 K": "PdCl2(PMe3) → PdCl2 + PMe3", "eV": {"ωB97M-V": 3.05, "PBE0-D3(BJ)": 3.07, "r²SCAN-D4": 3.12, "B2GP-PLYP-D3(BJ)": 3.51}, "agreement": "They agree on its sign, and span 0.46 eV (15% of ωB97M-V's).", "of_which_eV": {"zero-point": -0.09, "spin–orbit": -0.11}}, {"dissociative ionisation": "e⁻ + PdCl2(PMe3) → PdCl2⁺ + PMe3 + 2 e⁻", "eV": {"ωB97M-V": 13.66, "PBE0-D3(BJ)": 13.42, "r²SCAN-D4": 13.14, "B2GP-PLYP-D3(BJ)": 14.13}, "agreement": "They agree on its sign, and span 0.99 eV (7% of ωB97M-V's).", "of_which_eV": {"zero-point": -0.1, "spin–orbit": -0.02}, "dissociation_energy_of_PdCl2(PMe3)⁺_into_these_in_ωB97M-V_eV": 4.99}, {"dissociative ionisation": "e⁻ + PdCl2(PMe3) → PdCl2 + PMe3⁺ + 2 e⁻", "eV": {"ωB97M-V": 10.84, "PBE0-D3(BJ)": 10.65, "r²SCAN-D4": 10.63, "B2GP-PLYP-D3(BJ)": 11.19}, "agreement": "They agree on its sign, and span 0.56 eV (5% of ωB97M-V's).", "of_which_eV": {"zero-point": -0.11, "spin–orbit": -0.11}, "dissociation_energy_of_PdCl2(PMe3)⁺_into_these_in_ωB97M-V_eV": 2.17}, {"dissociative attachment": "e⁻ + PdCl2(PMe3) → PdCl2⁻ + PMe3", "eV": {"ωB97M-V": -1.18, "PBE0-D3(BJ)": -0.84, "r²SCAN-D4": -0.57, "B2GP-PLYP-D3(BJ)": -0.68}, "agreement": "They agree on its sign, and span 0.61 eV (52% of ωB97M-V's).", "of_which_eV": {"zero-point": -0.1, "spin–orbit": -0.1}, "dissociation_energy_of_PdCl2(PMe3)⁻_into_these_in_ωB97M-V_eV": 0.87}, {"ion pair": "e⁻ + PdCl2(PMe3) → PdCl2⁻ + PMe3⁺ + e⁻", "eV": {"ωB97M-V": 6.61, "PBE0-D3(BJ)": 6.73, "r²SCAN-D4": 6.94, "B2GP-PLYP-D3(BJ)": 7.0}, "agreement": "They agree on its sign, and span 0.39 eV (6% of ωB97M-V's).", "of_which_eV": {"zero-point": -0.11, "spin–orbit": -0.1}}]}], "notes": ["In ωB97M-V the lowest dissociative ionisation here is e⁻ + PdCl2(PMe3) → PdCl(PMe3)⁺ + Cl + 2 e⁻, at 10.43 eV. It's the lowest in the other methods too.", "In ωB97M-V the lowest dissociative attachment here is e⁻ + PdCl2(PMe3) → PdCl2⁻ + PMe3, at -1.18 eV. It's the lowest in the other methods too."]}, "structures": [{"species": "PdCl2(PMe3)", "spin": "singlet", "in_ωB97X-D3(BJ)": {"parts": [{"part": "Pd", "count": 1, "Hirshfeld_charge_e": 0.5}, {"part": "Cl", "count": 1, "distances_Å": {"Pd–Cl": 2.268}, "Hirshfeld_charge_e": -0.42}, {"part": "Cl", "count": 1, "distances_Å": {"Pd–Cl": 2.253}, "Hirshfeld_charge_e": -0.44}, {"part": "PMe3", "count": 1, "distances_Å": {"Pd–P": 2.156}, "Hirshfeld_charge_e": 0.35}], "angles_degrees": {"Cl–Pd–Cl": [175], "Cl–Pd–P": [88, 96]}, "zero_point_energy_eV": 3.237, "atoms_Å": "Pd 0.000 0.000 0.000; Cl 0.692 1.925 -0.980; Cl -0.518 -1.935 1.031; C -1.969 0.487 -2.573; P -1.974 0.391 -0.773; C -3.221 -0.842 -0.361; C -2.625 1.956 -0.160; H -1.281 1.283 -2.884; H -2.987 0.688 -2.939; H -1.614 -0.471 -2.980; H -3.310 -0.922 0.730; H -4.183 -0.541 -0.804; H -2.911 -1.821 -0.747; H -1.943 2.764 -0.454; H -3.631 2.128 -0.571; H -2.678 1.915 0.937"}}, {"species": "PdCl2(PMe3)⁺", "spin": "doublet", "⟨S²⟩_in_ωB97M-V": 0.76, "spins_relaxed": ["doublet", "quartet"], "starts_relaxed": {"by the learned potential": 26, "by DFT": 3}, "in_ωB97X-D3(BJ)": {"parts": [{"part": "Pd", "count": 1, "Hirshfeld_charge_e": 0.69, "Hirshfeld_spin": 0.54}, {"part": "Cl", "count": 1, "distances_Å": {"Pd–Cl": 2.186}, "Hirshfeld_charge_e": -0.19, "Hirshfeld_spin": 0.21}, {"part": "Cl", "count": 1, "distances_Å": {"Pd–Cl": 2.176}, "Hirshfeld_charge_e": -0.18, "Hirshfeld_spin": 0.27}, {"part": "PMe3", "count": 1, "distances_Å": {"Pd–P": 2.234}, "Hirshfeld_charge_e": 0.67, "Hirshfeld_spin": -0.03}], "angles_degrees": {"Cl–Pd–Cl": [169], "Cl–Pd–P": [89, 96]}, "zero_point_energy_eV": 3.234, "atoms_Å": "Pd 0.000 0.000 0.000; Cl 0.790 1.729 -1.079; Cl -0.803 -1.468 1.390; C -1.317 -0.007 -3.019; P -1.814 0.089 -1.302; C -2.942 -1.267 -0.992; C -2.664 1.627 -0.964; H -0.724 0.873 -3.298; H -2.232 -0.058 -3.630; H -0.724 -0.918 -3.184; H -3.339 -1.214 0.029; H -3.764 -1.172 -1.720; H -2.433 -2.230 -1.136; H -2.026 2.479 -1.228; H -3.588 1.645 -1.566; H -2.927 1.676 0.103"}}, {"species": "PdCl2(PMe3)⁻", "spin": "doublet", "⟨S²⟩_in_ωB97M-V": 0.75, "starts_relaxed": {"by the learned potential": 21, "by DFT": 2}, "in_ωB97X-D3(BJ)": {"parts": [{"part": "Pd", "count": 1, "Hirshfeld_charge_e": 0.34, "Hirshfeld_spin": 0.69}, {"part": "Cl", "count": 1, "distances_Å": {"Pd–Cl": 2.418}, "Hirshfeld_charge_e": -0.62, "Hirshfeld_spin": 0.08}, {"part": "Cl", "count": 1, "distances_Å": {"Pd–Cl": 2.396}, "Hirshfeld_charge_e": -0.65, "Hirshfeld_spin": 0.08}, {"part": "PMe3", "count": 1, "distances_Å": {"Pd–P": 2.252}, "Hirshfeld_charge_e": -0.07, "Hirshfeld_spin": 0.15}], "angles_degrees": {"Cl–Pd–Cl": [161], "Cl–Pd–P": [94, 105]}, "zero_point_energy_eV": 3.168, "atoms_Å": "Pd 0.000 0.000 0.000; Cl 0.937 2.003 -0.977; Cl -0.195 -2.052 1.222; C -2.140 0.559 -2.631; P -2.062 0.394 -0.815; C -3.404 -0.792 -0.463; C -2.784 1.983 -0.282; H -1.395 1.313 -2.924; H -3.143 0.854 -2.986; H -1.855 -0.399 -3.090; H -3.504 -0.889 0.628; H -4.367 -0.490 -0.907; H -3.105 -1.779 -0.847; H -2.055 2.771 -0.521; H -3.750 2.195 -0.773; H -2.922 1.966 0.809"}}], "notes_on_the_results": {"doubts": ["ωB97M-V lies 0.34 eV outside the other functionals' range for e⁻ + PdCl2(PMe3) → PdCl2⁻ + PMe3, so the main value is unsure. In smaller compounds of transition metals where it did so, CCSD(T) usually lay towards the others."]}, "run_times": ["ωB97X-D3(BJ) relaxations of a neutral species, with its vibrations, and its single points in four functionals and with spin–orbit coupling, and its ions at that structure, its Hartree–Fock orbitals and its dipole in small fields, in PySCF, 2 runs (15 to 16 atoms): 1,220 to 1,717 s each on 8 vCPUs (AMD EPYC).", "search over the ions' shapes, conformers and spins, with the learned potential OrbMol-v2, 4 runs (3 to 16 atoms): 22 to 48 s each on 4 vCPUs (AMD EPYC).", "ωB97X-D3(BJ) relaxations of a cation, with its vibrations, and its single points in four functionals and with spin–orbit coupling, in PySCF, 2 runs (15 to 16 atoms): 982 to 1,264 s each on 8 vCPUs (AMD EPYC).", "ωB97X-D3(BJ) relaxations of an anion, with its vibrations, and its single points in four functionals and with spin–orbit coupling, in PySCF, 2 runs (15 to 16 atoms): 752 to 1,378 s each on 8 vCPUs (AMD EPYC, Intel Xeon).", "search over shapes, conformers and spins, with the learned potential OrbMol-v2 (15 atoms): 33 s on 4 vCPUs (AMD EPYC).", "ωB97X-D3(BJ) relaxations of a neutral species, with its vibrations, and its single points in four functionals and with spin–orbit coupling, and its ions at that structure, its Hartree–Fock orbitals and its dipole in small fields, in PySCF, 3 runs (1 to 13 atoms): 20 to 638 s each on 4 vCPUs (AMD EPYC).", "ωB97X-D3(BJ) relaxations of a cation, with its vibrations, and its single points in four functionals and with spin–orbit coupling, in PySCF, 3 runs (1 to 13 atoms): 14 to 401 s each on 4 vCPUs (AMD EPYC).", "ωB97X-D3(BJ) relaxations of an anion, with its vibrations, and its single points in four functionals and with spin–orbit coupling, in PySCF, 2 runs (1 to 3 atoms): 13 to 400 s each on 4 vCPUs (AMD EPYC).", "ωB97X-D3(BJ) relaxations of an anion, in PySCF (13 atoms): 48 s on 4 vCPUs (AMD EPYC)."]}